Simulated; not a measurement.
{"formula": "CsCrO3Cl", "space_group": "Pnma", "property": "lattice thermal conductivity", "of": {"temperature_K": 300}, "method": {"name": "the phonons' Boltzmann equation with three-phonon, four-phonon and isotope scattering, and wave-like tunnelling between branches, on forces from r²SCAN", "program": "The DFT code, phono3py 4.13 and FourPhonon 1.3, with our own scripts for the force constants", "known_error": "In our tests near 300 K, some in PBEsol, crystals that were too anharmonic for this method or had imaginary modes came out at 0.3 to 4 times the measured value."}, "notes": ["The crystal is taken as perfectly ordered, and any mixing of its elements on one kind of site, as in a solid solution, would usually lower the conductivity, and greatly if their masses differ widely.", "An element's sites are numbered in the order in which the structure lists them.", "Wavevectors q are in the reciprocal axes of the conventional cell.", "The remaining notes are on the crystal's structure and ground state.", "In a chromate or an alkali metal's vanadate, the gap in r²SCAN can be too wide, as four were by 15 to 23% in our tests."], "caution": "Some of these results are doubtful; see the notes after them.", "structure": {"cell": {"a": 9.88, "b": 6.018, "c": 8.779}, "sites": [["Cs", "4c", 0.2086, 0.25, 0.1171], ["Cr", "4c", 0.0166, 0.25, 0.7363], ["Cl", "4c", 0.1084, 0.25, 0.5101], ["O", "4c", 0.3558, 0.25, 0.7834], ["O", "8d", 0.0643, 0.0312, 0.8249]], "relaxed_in": "r²SCAN", "starting_structure": "a calculated one from the Materials Project"}, "values": {"conductivity_W_per_m_K": null}, "ground_state": {"method": "r²SCAN", "program": "dft", "energy_above_hull_meV_per_atom": 0, "magnetic_order": "none"}, "notes_on_the_results": {"notes": ["The conductivity isn't settled, since the calculation gives its phonons a mean width of 15.3% of their frequencies, counting none as over 100%, which is too wide for the method, whose limit is 8%. That width may be the method's error, since the crystal has stiff bonds, with phonons up to 1032 cm⁻¹, and where such bonds swing, as in a molecular ion, this method can overstate four-phonon scattering. Without four-phonon scattering, whose calculated rates are unsure once they are so high, the mean width would be 4.4%. The fitted force constants give no imaginary phonon.", "The solution itself came to 0.41 W/(m K), as a mean over directions. That and the figures below may be far off, and count as no values. In our tests, crystals that were too anharmonic mostly came out at 0.4 to 0.9 times their measured conductivities, but CuI at 4 times. The force constants were fitted to the forces in 58 randomly displaced supercells, with Born charges found by perturbation theory with r²SCAN.", "By direction, the solution came to 0.46 W/(m K) along a, 0.44 along b and 0.33 along c.", "The heat capacity is 1.51 MJ/(m³ K). In displacements as large as classical thermal motion's, the cubic forces are 16% of the harmonic ones. The strongest bonds set that figure, which says little of a loosely held atom. Over all the modes, most of which carry little heat, the phonons' widths are on average 15.3% of their frequencies, and would be 4.4% without four-phonon scattering. Four-phonon collisions make 29% of the scattering of those that carry the heat.", "Half of the heat is carried by phonons below 26 cm⁻¹, and nine tenths below 80, in a spectrum that reaches 1032 and whose widest gap runs from 483 to 973. Half is carried by free paths of over 3.6 nm, in modes that hold 1.1% of the heat capacity. Half is carried by phonons that are faster than 1.4 km/s, and half by those that live longer than 2.2 ps. These medians follow whichever modes still carry the heat, so more scattering can raise them.", "By frequency, in steps of 25 cm⁻¹ from zero, the shares of the heat are 47, 34, 9, 4, 1, 0, 0, 0, 1 and 0%, with 5% above 250. By branch, counted from the lowest at each wavevector, the first 6 carry 19, 22, 26, 4, 3 and 2%, and the other 66 together 25%.", "These are the 8 modes with the largest shares of the heat on this mesh of 225 wavevectors, each with its number of equivalent wavevectors, its frequency, speed and lifetime, and their joint share: branch 3 at q = (1/5, 0, 0), ×2, 17 cm⁻¹, 2.5 km/s, 13 ps, 5.7%; branch 3 at q = (0, 0, 1/5), ×2, 20 cm⁻¹, 2.5 km/s, 7.1 ps, 3.4%; branch 3 at q = (0, 1/9, 0), ×2, 17 cm⁻¹, 2.7 km/s, 7.8 ps, 3.3%; branch 2 at q = (1/5, 1/9, 1/5), ×8, 20 cm⁻¹, 1.6 km/s, 4.0 ps, 2.3%; branch 2 at q = (1/5, 0, 1/5), ×4, 15 cm⁻¹, 1.4 km/s, 8.6 ps, 2.3%; branch 3 at q = (1/5, 1/9, 0), ×4, 26 cm⁻¹, 2.7 km/s, 2.6 ps, 2.2%; branch 2 at q = (0, 1/9, 1/5), ×4, 16 cm⁻¹, 1.7 km/s, 5.5 ps, 2.1%; branch 3 at q = (1/5, 0, 1/5), ×4, 26 cm⁻¹, 2.3 km/s, 3.1 ps, 2.0%. The modes nearest Γ also stand for the longer waves that the mesh misses, so their shares, and those of the lowest frequencies, depend on the mesh. The four-phonon rates are sampled at random, so the lifetime and share of a mode that is scattered mostly that way can be far off.", "It would be 33% higher without four-phonon scattering, 1% higher with one isotope of each element, and the same by relaxation times. Tunnelling between modes gives 55% of it, or 0.22 W/(m K), which is left out of the shares of the heat above. Our own correction for the longest sound waves, which phono3py's mesh samples poorly, gives 7% of the conductivity. In grains of 100 nm, whose walls scatter every phonon, it is 0.40 W/(m K), or 98% as much. That includes 0.22 W/(m K) of tunnelling, which was calculated again with the walls' scattering added to the modes' widths. Of the heat in those grains, tunnelling aside, half is carried below 27 cm⁻¹ and nine tenths below 85, and the lowest three branches carry 65%. With tunnelling, the conductivity within such a grain is 0.44 W/(m K) along a, 0.43 along b and 0.32 along c. Tunnelling isn't calculated again for the mean values without four-phonon scattering and with one isotope of each element, but is held at 0.22 W/(m K).", "By the fitted force constants, the lowest optical mode at Γ is 40 cm⁻¹, moving the atoms mostly along b, with 64% of its kinetic energy on Cs, 21% on Cl and 10% on O; and the lowest mode of the waves that double the cell, at q = (0, 0, 1/2), is 20 cm⁻¹, moving the atoms mostly along b, with 50% of its kinetic energy on Cs, 18% on O (11% on O2), 17% on Cr and 14% on Cl. Under 40 cm⁻¹ the fit can be off by tens of cm⁻¹, and can hide a weak instability. A mode can be low because its atoms are heavy, so these shares needn't show which atom is held most loosely.", "At 300 K its phonons are strongly damped. Heat then also shifts their frequencies, which is left out, and can change the value by a third or more. The widths and the four-phonon share may be too high, and the conductivity too low, since the crystal has stiff bonds, with phonons up to 1032 cm⁻¹, and where such bonds swing, as in a molecular ion, this method can overstate four-phonon scattering.", "A separate calculation of its harmonic spectrum, by frozen waves, found no imaginary mode at its own wavevectors."]}, "run_times": {"this_property": ["Drawing of randomly displaced supercells: 2 s on 4 vCPUs (AMD EPYC).", "r²SCAN single point, 58 runs: from 9 s (72 atoms, 4 k-points) to 36 s (120 atoms, 4 k-points) on 16 vCPUs (AMD EPYC), summing to 18 min.", "r²SCAN single point, 4 runs (72 atoms, 2 k-points): 25 to 28 s each on 4 vCPUs (AMD EPYC), summing to 1.8 min.", "r²SCAN DFPT permittivity and Born charges with their ground state (24 atoms, 24 k-points, further k-points of its own for the field's response): 19 s on 16 vCPUs (AMD EPYC).", "phono3py and FourPhonon, phonon Boltzmann transport with three-phonon scattering and randomly sampled four-phonon processes, after a fit of force constants to given forces (24 atoms, 225 three-phonon q-points): 5.7 min on 16 vCPUs (Intel Xeon).", "Together these used 6.5 vCPU-hours."]}}